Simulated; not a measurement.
{"material": "Pm-3m TmAu(100) on Pnma Ir₂Si(100)", "family": "joints between two conductors", "design": {"substrate": "Ir2Si", "film": "TmAu", "fit": 1}, "method": "One abrupt interface between two stoichiometric slabs in vacuum, at 0 K, with the film strained to the substrate. Indices are on the axes of each space group's standard setting. Each crystal was relaxed beforehand in r²SCAN+rVV10 in VASP. The learned potential PET-MAD ranked its faces and endings, and with D3 chose the arrangement, and but for magnetic metals and some other magnets set the film's thinning and inner displacements and each slab's far face, which DFT holds as they are. r²SCAN+rVV10 in our DFT code (PAW, 480 eV, dipole correction) relaxed up to 6 Å on each side of the interface, and the same atoms of each slab alone, for up to three pairs of endings. The values are those of the pair with the highest work of separation less the cost of its two cuts, which is the potential's less what the bare slabs gain in DFT.", "check_against_measurements": {"summary": "The works were compared with published values for 30 pairs. The 6 pairs of solid elements, whose values rest on estimated surface energies, were 0.27 J/m² off (root mean square), but the 24 of a metal on a carbide, nitride or boride, mostly measured as liquid drops and then raised by 28% (the median by which the solid metals' calculated surface energies exceed their liquids' measured surface tensions), were 1.3 J/m² too high on average, and their differences hardly beat predicting none (1.15 against 1.26 J/m²). The work functions of 41 faces, nearly all of elements, were 0.31 eV off, and 0.11 eV too low on average. Works between other compounds, and the distance, are unchecked. About a fifth of the library was added after this comparison: most of its magnets, ordered alloys and semimetals, every crystal of over 24 atoms, and those with Pr, Nd or a noble gas.", "properties": {"work of separation": {"bar": "missed, with an error in a change of 1.18 J/m², against a bar of 0.45 and 1.44 for predicting no change", "least_change_taken_as_resolved": "1.45 J/m²"}, "contact potential": {"bar": "missed, with an error in a change of 0.41 eV, against a bar of 0.30 and 0.82 for predicting no change", "least_change_taken_as_resolved": "0.45 eV"}}}, "known_limit": "Where our DFT code holds a lanthanide's 4f shell in the core, it uses pslibrary's PAW files with an added f projector. That projector was set by agreement with VASP, so a repeat in VASP isn't wholly independent.", "warnings": ["The 4f electrons of Tm are held in the core, as for a trivalent atom, by pslibrary's PAW files with an added f projector that was set by agreement with VASP.", "Nothing tests how far the two crystals would react in time, or whether this interface could be grown. Other faces, endings or oxygen contents can give very different values."], "caution": "Some of these results are doubtful; see the notes after them.", "substrate": {"formula": "Ir2Si", "space_group": "Pnma", "lattice_lengths_A": [5.265, 3.976, 7.646], "face": "(100)", "cells_in_the_ending": 1, "outer_planes_before_relaxing": "Ir₂, IrSi at 1.1 Å, IrSi at 1.8 Å, Ir₂ at 2.8 Å", "on_the_relaxed_bare_face": "each element's outermost atom lies at a depth of 0.0 Å for Ir and 0.2 Å for Si", "bare_work_function_eV": 4.68}, "film": {"formula": "TmAu", "space_group": "Pm-3m", "lattice_lengths_A": [3.51, 3.51, 3.51], "face": "(100)", "cells_in_the_ending": 1, "outer_planes_before_relaxing": "Tm, Au at 1.8 Å", "on_the_relaxed_bare_face": "each element's outermost atom lies at a depth of 0.0 Å for Tm and 1.6 Å for Au", "note": "The lattice lengths are the unstrained crystal's, and the bare levels the strained film's.", "bare_work_function_eV": 3.74}, "fit": "5 cells of TmAu(100) on 2 of Ir₂Si(100), with [02-1] along [001], in 60.8 Å² and 100 atoms; the film is strained by +1.3% and −2.6% in the plane and +0.8% along its normal", "values": {"work_of_separation_J_per_m2": 4.96, "shortest_distance_across_A": 2.64, "contact_potential_eV": -0.94}, "standard_errors": {}, "definitions": {"work_of_separation_J_per_m2": "The energy to part the interface into two relaxed slabs, with the film still strained.", "shortest_distance_across_A": "The shortest distance between an atom of the substrate and one of the film.", "contact_potential_eV": "The film's work function less the substrate's, on the bare faces that join."}, "search": ["the learned potential PET-MAD, with D3's dispersion, relaxed 48 placings of 6 pairs of endings, and has a work of separation of 5.04 J/m² for this one", "Ir₂Si ends, before relaxing and in one cell of its face, in Ir₂, IrSi at 1.1 Å, IrSi at 1.8 Å, Ir₂ at 2.8 Å", "TmAu ends, before relaxing and in one cell of its face, in Tm, Au at 1.8 Å", "the potential has no spin, and was given Y in place of Tm"], "other_endings": ["in the same DFT with Ir₂Si ending in Ir, IrSi at 0.8 Å, IrSi at 1.5 Å, Ir₂ at 2.5 Å (the cut goes through a plane of Ir₂, and leaves it partly filled, with Ir), which ranks 0.24 J/m² behind: contact potential −1.16 eV and work of separation 4.71 J/m², with a bare work function of 4.90 eV for Ir₂Si and Tm–Ir nearest across (its joined cell's furthest atom, of Ir, moved 2.26 Å; less sure, for a rearranged joined cell)", "in the same DFT with Ir₂Si ending in Ir, IrSi at 1.1 Å, IrSi at 1.8 Å, Ir₂ at 2.8 Å (the cut goes through a plane of Ir₂, and leaves it partly filled, with Ir), which ranks 0.39 J/m² behind: contact potential −1.10 eV and work of separation 4.64 J/m², with a bare work function of 4.84 eV for Ir₂Si and Tm–Ir nearest across (its joined cell's furthest atom, of Tm, moved 1.45 Å; less sure, for a rearranged joined cell)"], "bonding": "shortest distance across 2.64 Å (Tm–Ir, the film's atom first); contacts within 1.17 times their covalent radii and 0.7 Å of both atoms' shortest: Tm–Ir 29.6 per nm² at 2.64–3.30 Å, Tm–Si 8.2 per nm² at 2.93–3.31 Å, Au–Ir 1.6 per nm² at 3.17 Å", "structure": {"cell_A": [[0.0, 7.646, 0.0], [-7.953, 0.0, 0.0], [0.0, 0.0, 40.32]], "symbols": "Ir Si Si Ir Ir Ir Ir Si Si Ir Ir Ir Ir Si Si Ir Ir Ir Ir Si Si Ir Ir Ir Ir Si Si Ir Ir Ir Ir Si Si Ir Ir Ir Ir Si Si Ir Ir Ir Ir Si Si Ir Ir Ir Ir Si Si Ir Ir Ir Ir Si Si Ir Ir Ir Au Tm Au Tm Au Tm Au Tm Au Tm Au Tm Au Tm Au Tm Au Tm Au Tm Au Tm Au Tm Au Tm Au Tm Au Tm Au Tm Au Tm Au Tm Au Tm Au Tm", "substrate_atoms": 60, "positions_from_the_learned_potential_A": [[-2.98, 0.57, 6.99], [-2.98, 2.97, 7.05], [-0.99, 6.79, 7.36], [-0.99, 4.25, 7.68], [-0.99, 1.67, 8.46], [-2.98, 5.96, 8.58], [-2.98, 3.3, 9.48], [-2.98, 0.67, 9.46], [-0.99, 4.64, 10.04], [-0.99, 7.1, 10.24], [-0.99, 2.28, 11.06], [-2.98, 5.41, 11.27], [-2.98, 0.56, 11.97], [-2.98, 3.05, 12.2], [-0.99, 6.87, 12.67], [-0.99, 4.39, 12.91], [-0.99, 1.53, 13.63], [-2.99, 6.11, 13.88], [-2.98, 3.26, 14.61], [-2.97, 0.79, 14.85], [-0.98, 4.55, 15.34], [-1.0, 7.07, 15.54], [-1.01, 2.22, 16.24], [-3.07, 5.38, 16.5], [-2.95, 0.41, 17.24], [-3.01, 2.96, 17.6], [-1.03, 6.97, 18.07], [-0.91, 4.37, 17.85], [-1.15, 1.83, 18.92], [-2.92, 5.41, 19.25], [-6.96, 0.57, 6.99], [-6.96, 2.97, 7.05], [-4.97, 6.79, 7.36], [-4.97, 4.25, 7.68], [-4.97, 1.67, 8.46], [-6.96, 5.96, 8.58], [-6.96, 3.3, 9.48], [-6.96, 0.67, 9.46], [-4.97, 4.64, 10.04], [-4.97, 7.1, 10.24], [-4.97, 2.28, 11.06], [-6.96, 5.41, 11.27], [-6.96, 0.56, 11.97], [-6.96, 3.05, 12.2], [-4.97, 6.87, 12.67], [-4.97, 4.39, 12.91], [-4.97, 1.53, 13.63], [-6.95, 6.13, 13.86], [-6.97, 3.23, 14.59], [-6.97, 0.78, 14.85], [-4.98, 4.49, 15.35], [-4.98, 7.14, 15.56], [-4.97, 2.2, 16.25], [-6.89, 5.39, 16.4], [-6.99, 0.56, 17.24], [-6.99, 2.82, 18.01], [-4.84, 6.75, 18.07], [-5.08, 4.22, 18.11], [-4.84, 1.47, 18.82], [-6.99, 6.06, 18.98], [-7.72, 6.66, 33.33], [-2.15, 7.42, 31.69], [-7.71, 6.67, 29.84], [-2.14, 7.43, 28.02], [-7.71, 6.66, 26.25], [-2.2, 7.46, 24.35], [-7.88, 6.66, 22.56], [-2.42, 7.63, 20.61], [-4.54, 0.55, 33.33], [-6.92, 1.31, 31.69], [-4.53, 0.55, 29.84], [-6.91, 1.31, 28.02], [-4.53, 0.55, 26.25], [-6.94, 1.25, 24.38], [-4.63, 0.67, 22.57], [-6.95, 1.01, 20.52], [-6.13, 3.61, 33.33], [-0.56, 4.37, 31.69], [-6.12, 3.61, 29.84], [-0.55, 4.37, 28.02], [-6.12, 3.61, 26.25], [-0.53, 4.36, 24.37], [-6.13, 3.46, 22.61], [-0.46, 4.32, 20.62], [-2.95, 5.13, 33.33], [-5.33, 5.9, 31.69], [-2.94, 5.14, 29.84], [-5.32, 5.9, 28.02], [-2.94, 5.14, 26.25], [-5.32, 5.9, 24.39], [-2.7, 5.2, 22.49], [-5.23, 5.82, 20.96], [-1.35, 2.08, 33.33], [-3.74, 2.84, 31.69], [-1.35, 2.08, 29.84], [-3.73, 2.84, 28.02], [-1.35, 2.08, 26.25], [-3.69, 2.9, 24.34], [-1.25, 2.07, 22.51], [-3.63, 3.0, 20.65]], "relaxed_positions_A": [[-2.98, 0.57, 6.99], [-2.98, 2.97, 7.05], [-0.99, 6.79, 7.36], [-0.99, 4.25, 7.68], [-0.99, 1.67, 8.46], [-2.98, 5.96, 8.58], [-2.98, 3.3, 9.48], [-2.98, 0.67, 9.46], [-0.99, 4.64, 10.04], [-0.99, 7.1, 10.24], [-0.99, 2.28, 11.06], [-2.98, 5.41, 11.27], [-2.98, 0.56, 11.97], [-2.98, 3.05, 12.2], [-0.99, 6.87, 12.67], [-0.99, 4.39, 12.91], [-0.99, 1.53, 13.63], [-2.99, 6.14, 13.91], [-2.97, 3.25, 14.6], [-2.97, 0.8, 14.9], [-0.98, 4.58, 15.32], [-0.98, 7.08, 15.59], [-1.01, 2.26, 16.24], [-3.07, 5.36, 16.51], [-2.95, 0.45, 17.28], [-3.0, 2.99, 17.64], [-1.02, 7.01, 18.09], [-0.9, 4.4, 17.88], [-1.14, 1.87, 18.93], [-2.91, 5.43, 19.25], [-6.96, 0.57, 6.99], [-6.96, 2.97, 7.05], [-4.97, 6.79, 7.36], [-4.97, 4.25, 7.68], [-4.97, 1.67, 8.46], [-6.96, 5.96, 8.58], [-6.96, 3.3, 9.48], [-6.96, 0.67, 9.46], [-4.97, 4.64, 10.04], [-4.97, 7.1, 10.24], [-4.97, 2.28, 11.06], [-6.96, 5.41, 11.27], [-6.96, 0.56, 11.97], [-6.96, 3.05, 12.2], [-4.97, 6.87, 12.67], [-4.97, 4.39, 12.91], [-4.97, 1.53, 13.63], [-6.95, 6.15, 13.88], [-6.96, 3.23, 14.58], [-6.97, 0.82, 14.92], [-4.97, 4.52, 15.31], [-4.98, 7.14, 15.59], [-4.97, 2.26, 16.26], [-6.88, 5.37, 16.4], [-7.0, 0.62, 17.32], [-6.97, 2.86, 18.05], [-4.84, 6.76, 18.08], [-5.06, 4.24, 18.17], [-4.83, 1.48, 18.85], [-7.0, 6.07, 18.97], [-7.73, 6.69, 33.13], [-2.16, 7.45, 31.5], [-7.72, 6.69, 29.64], [-2.16, 7.45, 27.83], [-7.72, 6.69, 26.06], [-2.2, 7.48, 24.21], [-7.86, 6.67, 22.49], [-2.43, 7.66, 20.57], [-4.55, 0.57, 33.13], [-6.93, 1.33, 31.5], [-4.54, 0.57, 29.64], [-6.93, 1.34, 27.83], [-4.54, 0.57, 26.06], [-6.96, 1.3, 24.23], [-4.62, 0.68, 22.5], [-6.96, 1.01, 20.49], [-6.14, 3.63, 33.13], [-0.57, 4.39, 31.5], [-6.13, 3.63, 29.64], [-0.57, 4.39, 27.83], [-6.13, 3.63, 26.06], [-0.55, 4.38, 24.24], [-6.12, 3.54, 22.61], [-0.47, 4.33, 20.64], [-2.96, 5.16, 33.13], [-5.34, 5.92, 31.5], [-2.95, 5.16, 29.64], [-5.34, 5.92, 27.83], [-2.95, 5.16, 26.06], [-5.34, 5.93, 24.25], [-2.71, 5.24, 22.42], [-5.23, 5.83, 20.91], [-1.37, 2.1, 33.13], [-3.75, 2.86, 31.5], [-1.36, 2.1, 29.64], [-3.75, 2.87, 27.83], [-1.36, 2.1, 26.06], [-3.71, 2.92, 24.2], [-1.28, 2.08, 22.41], [-3.65, 3.04, 20.64]], "largest_force_eV_per_A": 0.045}, "notes_on_the_results": {"warnings": ["Alone, the slab of Ir₂Si has rearranged, moving an atom of Si by 1.5 Å. Its bare levels are that slab's, and the work is measured against it."]}, "run_times": ["structure search with the learned potential PET-MAD and D3 (100 atoms): 208 s on 16 vCPUs (AMD EPYC).", "r²SCAN+rVV10 relaxation of a slab in our DFT code, 6 runs (60 to 100 atoms): 75 to 402 s each on 16 vCPUs (Intel Xeon).", "r²SCAN+rVV10 single point of a slab in our DFT code, 6 runs (60 to 100 atoms): 101 to 414 s each on 16 vCPUs (Intel Xeon).", "r²SCAN+rVV10 relaxation of a slab in our DFT code (40 atoms): 277 s on 16 vCPUs (Intel Xeon).", "r²SCAN+rVV10 single point of a slab in our DFT code (40 atoms): 296 s on 16 vCPUs (Intel Xeon)."]}